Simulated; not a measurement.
{"formula": "Zr4CTe5", "space_group": "C2/m", "property": "Bader charges", "method": {"name": "r²SCAN+rVV10, with Bader's analysis of the density", "program": "our DFT code", "known_error": "In our tests on over 100 crystals, our DFT code's and VASP's mean charges of an element differed by 0.01 e in the median, and by about 0.3 e at most, in perchlorates, where our DFT code's match a calculation with all the electrons."}, "notes": ["Sites are numbered by element in the order of the structure's list, and are given only where an element's atoms differ by 0.05 e or more.", "A Bader charge is not an oxidation state: in a salt it's usually smaller, and in an alloy it also counts how the atoms share the space.", "Our own script averages the atoms' charges, and gives any maximum of the density on a bond between two like atoms of a non-metal or metalloid to those atoms.", "Electrons between the atoms, as in an electride, count as an atom's unless the density has a maximum there.", "The values leave out spin–orbit coupling."], "values": {"mean_charges_e": {"Zr": 1.68, "C": -2.25, "Te": -0.89}, "charges_of_unlike_sites_e": {"Te1": -0.91, "Te2": -0.93, "Te3": -0.84}, "mean_basin_volumes_Å3": {"Zr": 14.6, "C": 17.4, "Te": 34.6}}, "structure": {"cell": {"a": 17.272, "b": 3.727, "c": 7.909, "beta": 102.39}, "sites": [["Zr", "4i", 0.1373, 0, 0.0679], ["Zr", "4i", 0.4984, 0, 0.2028], ["C", "2a", 0, 0, 0], ["Te", "2c", 0, 0, 0.5], ["Te", "4i", 0.3279, 0, 0.184], ["Te", "4i", 0.3343, 0, 0.6535]], "relaxed_in": "r²SCAN+rVV10", "starting_structure": "a calculated one from the Alexandria database"}, "ground_state": {"method": "r²SCAN+rVV10", "program": "our DFT code", "energy_above_hull_meV_per_atom": 75, "magnetic_order": "none"}, "run_times": {"this_property": ["Our DFT code, r²SCAN+rVV10 single point with Bader charges (10 atoms, 392 k-points): 22 s on 16 vCPUs (AMD EPYC)."]}}